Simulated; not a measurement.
{"formula": "Li2AgNpS4", "space_group": "P2/m", "property": "Mössbauer parameters", "of": {"nucleus": "237Np"}, "method": {"name": "r²SCAN", "program": "dft", "known_error": "In our tests its isomer shifts missed 6 measured ones by 6 mm/s on average, of a range of 92."}, "notes": ["The parameters are for atoms at rest. They are calculated with harder PAW data than usual. Velocities are for the γ ray of 59.54 keV. The coupling is eQVzz, for the ground level's tabulated quadrupole moment Q of +3886 mb (Stone, IAEA, INDC(NDS)-0833, 2021).", "The isomer shift is against NpAl₂, from the density at the nucleus by a straight line that is fitted to the measured shifts of 6 sites. So few sites, of which only one is in a metal, make the known error itself unsure. The one of Np(VI) was missed by 16 mm/s when it was left out of the fit. We haven't compared this nucleus's calculated couplings with measured ones.", "Spin–orbit coupling is left out, which can move the gradients at and beside Np. In our tests it moved some heavy elements' by next to nothing, and Bi's in Bi₂Se₃ by over half.", "The gradients are those of the magnetic state, whose order, uneven filling of the orbitals or slight distortion can give a site a gradient or an asymmetry that the structure's symmetry forbids.", "The remaining notes are on the crystal's structure and ground state.", "A partly filled 5f shell has several states in r²SCAN, and a calculation can end in one that is up to 0.1 eV per atom above the lowest, with another gap and another ranking of the magnetic orders.", "The ground state's moments on neptunium are the spins alone, without the orbital moments that spin–orbit coupling brings. The real moments on neptunium, and their order, may be quite different, or they may vanish.", "r²SCAN puts the filled 5f levels of neptunium too high and the empty ones too low, which can close a gap, and then makes its magnetic order unreliable.", "r²SCAN can give a metal moments that are too large, or that the real one lacks, and can choose the wrong order."], "caution": "The crystal's structure or ground state is in some doubt; see the notes after the results.", "values": {"sites": {"Np": {"isomer_shift_mm_per_s": -11, "quadrupole_coupling_mm_per_s": null}}}, "structure": {"cell": {"a": 6.272, "b": 3.935, "c": 6.514, "beta": 107.56}, "sites": [["Li", "1a", 0, 0, 0], ["Li", "1e", 0.5, 0.5, 0], ["Ag", "1f", 0, 0.5, 0.5], ["Np", "1g", 0.5, 0, 0.5], ["S", "2m", 0.2657, 0, 0.7605], ["S", "2n", 0.2523, 0.5, 0.253]], "relaxed_in": "r²SCAN", "starting_structure": "a calculated one from the Alexandria database"}, "ground_state": {"method": "r²SCAN", "program": "dft", "energy_above_hull_meV_per_atom": 64, "magnetic_order": "ferromagnetic", "kind_of_order_is_decided_in_this_method": false}, "notes_on_the_results": {"notes": ["At Np the calculation gives a quadrupole coupling eQVzz of −38.87 mm/s, from Vzz = −19.9 along c and η = 0.92, with Vzz in 10²¹ V/m².", "No quadrupole coupling is given as a value, since the f shell may be partly filled, and this calculation can't be relied on for which of its orbitals are filled.", "No hyperfine field is given, since at Np it usually comes mostly from the 5f electrons' orbital moment, which needs spin–orbit coupling.", "The remaining notes are on the crystal's structure and ground state.", "The magnetic order is undecided, since the lowest states are too close to rank with confidence."]}, "run_times": {"this_property": ["r²SCAN single point with electric field gradients, 2 runs (8 atoms, spin-polarised, 800 eV cutoff): 4.7 min (1,170 k-points) and 11 min (2,574 k-points) on 16 vCPUs (Intel Xeon)."]}}